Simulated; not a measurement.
{"formula": "La3Pd2In3", "space_group": "C2/m", "property": "optical response and colour of a metal", "method": {"name": "r²SCAN", "program": "dft", "known_error": "In our tests on 21 metals, its reflectance near 633 nm missed the measured one by 4 percentage points in the median, but by 19 to 28 in copper, TiN and AuAl₂, and in an earlier test by 38 in VN."}, "notes": ["The spectrum is that of independent particles, without local fields or spin–orbit coupling. The free electrons' damping isn't calculated, but taken as 0.1 eV. The transitions between bands are smeared by 0.1 eV, and their lifetimes, which would smooth peaks and dips, are left out.", "A reflectance is a flat surface's at normal incidence, and the colour is that of its mirror reflection in daylight. They and ε are means over polarisations. The film is free-standing and has that mean ε, and the sunlight is AM1.5G. The sphere is far smaller than the wavelength, and a value for a range is a mean over photon energy.", "r²SCAN misplaces the f levels of La, so the transitions from or to them are unreliable.", "The lowest plasmon is taken as the first energy at which ε₁ rises through zero with an ε₂ under 2, or under 5 if that zero is sharp. The strongest peak of energy loss can lie far higher. Over 8 eV ε₁ often grazes zero, so the plasmon can be many eV wide, and another zero could have counted. Its energy hasn't been tested against measurement."], "caution": "The crystal's structure or ground state is in some doubt; see the notes after the results.", "values": {"unscreened_plasma_energy_of_free_electrons_eV": 2.36, "least_unscreened_plasma_energy_over_polarisations_eV": 2.04, "polarisation_of_plasmon_and_onset": "in the direction in which the crystal conducts best", "lowest_plasmon_eV": 11.56, "interband_onset_eV": null, "reflectance_percent": {"450 nm": 47, "550 nm": 57, "633 nm": 59, "650 nm": 59}, "permittivity_at_633_nm": {"ε1": -5.7, "ε2": 20}, "interband_ε2": {"0.5 eV": 83, "0.75 eV": 48, "1 eV": 32, "1.25 eV": 27, "1.5 eV": 24, "2 eV": 19, "3 eV": 9.2, "5 eV": 7.3}, "plasmonic_quality_−ε1/ε2_at_633_nm": 0.28, "colour_CIELAB": {"L*": 80, "a*": -1, "b*": 10, "C*": 10}, "sunlight_absorbed_by_an_opaque_piece_percent": 42, "daylight_through_a_10_nm_film_percent": 29, "width_of_hyperbolic_range_eV": 0.0, "absorption_of_a_small_sphere_in_water_um2_per_um3": {"400 to 700 nm": 22, "700 to 1350 nm": 5.4}, "mean_interband_ε2_from_800_to_2500_nm": 39}, "structure": {"cell": {"a": 17.452, "b": 4.69, "c": 5.326, "beta": 101.82}, "sites": [["La", "2a", 0, 0, 0], ["La", "4i", 0.1592, 0, 0.5914], ["Pd", "4i", 0.2232, 0, 0.1289], ["In", "2d", 0, 0.5, 0.5], ["In", "4i", 0.3616, 0, 0.923]], "relaxed_in": "r²SCAN", "starting_structure": "a calculated one from the Alexandria database"}, "ground_state": {"method": "r²SCAN", "program": "dft", "energy_above_hull_meV_per_atom": 68, "magnetic_order": "none"}, "notes_on_the_results": {"notes": ["The free electrons' plasma energy is 2.36 eV (2.6 at 29° from a, 2.4 along b and 2.0 at 41° from c). The plasmon is given for light polarised in the direction in which the crystal conducts best. With the transitions between bands, the lowest plasmon lies at 11.56 eV, where that polarisation's ε₁ rises through zero and ε₂, with the free electrons' part, is 0.65.", "For light polarised in the direction in which the crystal conducts best, the ε₂ of the transitions between bands is already over 1 at 0.3 eV, the lowest energy that is looked at, so no onset is given. A clear window, in which it stays under 1 just above the plasmon, is looked for only where the plasmon lies under 5 eV.", "At 633 nm, by axis, ε is −9.5 + 23i at 32° from c, −4.7 + 22i at 43° from a and −2.7 + 16i along b. Depending on the polarisation, the reflectance runs from 54 to 64%, a contrast of 10 points.", "The absorption of a small sphere of it in water has no strong, clear peak between 0.5 and 5 eV, but rises to 72 μm² per μm³ by 5 eV. The sphere's plasmon needs ε₁ near −3.5 and a small ε₂.", "From 2.79 eV to 4.46 eV, ε₁ is negative for one polarisation and positive for another, and that is the widest of several such stretches. But to count as hyperbolic it has to be larger in size than ε₂ in both, and no such range is 0.05 eV wide. Within that stretch it comes nearest at 4.04 eV, where ε is −3.9 + 11i nearly perpendicular to the ab plane and 1.2 + 8.1i along b.", "The remaining notes are on the crystal's structure and ground state.", "Another structure of this formula, one from Alexandria in space group P-62m, lies 17 meV per atom below the crystal."]}, "run_times": {"this_property": ["r²SCAN single point with independent-particle optics (8 atoms, 280 k-points, 140-point k-mesh for the optics, 160 bands, k·p interpolation between the k-points): 5.5 min on 4 vCPUs (Intel Xeon)."]}}